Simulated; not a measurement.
{"formula": "Sr2CuPdO5", "space_group": "Cmc2_1", "property": "relaxed structure and formation energy", "method": {"name": "r²SCAN", "program": "dft", "known_error": "On oxides and halides in our tests, it missed measured formation enthalpies by 0.07 eV per atom and volumes by 1% on average. Its competing phases and elements may have used any of our builds. Put on one zero, their energies agreed within 0.13 meV per atom in nine of ten, but about one magnetic run in fifty ended in another state."}, "notes": ["A learned potential took the relaxation's first steps, and DFT finished it. No distortion of lower symmetry was looked for, except any that an order of spins or orbitals brings, so the crystal may be unstable against one.", "The hull is built from a list of measured and predicted phases of these elements, in the same method. Most of those were relaxed by a learned potential and then loosely by DFT, which in a few left the potential's cell as it was.", "In our tests the cohesive energies of 22 transition metals missed by 0.4 eV per atom on average, and a compound carries its elements' errors in proportion.", "A label such as Sr1 counts that element's sites, in the structure's order.", "Our list of phases has no other structure of this formula, so none was compared.", "r²SCAN binds monovalent Cu in oxides too weakly against divalent Cu and the metal, by about 0.1 eV for each Cu atom in our test against measurement. So it makes Cu₂O unstable against CuO and Cu, though the real one is stable.", "Without a U, r²SCAN can turn an insulating oxide or halide with moments into a metal.", "r²SCAN can give a metal moments that are too large, or that the real one lacks, and can choose the wrong order."], "caution": "Some of these results are doubtful; see the notes after them.", "structure": {"cell": {"a": 3.34, "b": 14.664, "c": 9.581}, "sites": [["Sr", "4a", 0, 0.1194, 0], ["Sr", "4a", 0, 0.1215, 0.3972], ["Cu", "4a", 0, 0.4592, 0.2259], ["Pd", "4a", 0, 0.2148, 0.6922], ["O", "4a", 0, 0.0718, 0.672], ["O", "4a", 0, 0.2869, 0.0619], ["O", "4a", 0, 0.2896, 0.3235], ["O", "4a", 0, 0.3515, 0.6966], ["O", "4a", 0, 0.4948, 0.4139]], "relaxed_in": "r²SCAN", "before_relaxation": {"source": "a calculated one from the Alexandria database", "space_group": "Cmc2_1", "cell": {"a": 3.323, "b": 15.015, "c": 9.781}, "sites": [["Sr", "4a", 0, 0.1189, 0], ["Sr", "4a", 0, 0.1236, 0.3948], ["Cu", "4a", 0, 0.4588, 0.2303], ["Pd", "4a", 0, 0.217, 0.6874], ["O", "4a", 0, 0.0779, 0.6625], ["O", "4a", 0, 0.2825, 0.0558], ["O", "4a", 0, 0.2892, 0.3199], ["O", "4a", 0, 0.3538, 0.6948], ["O", "4a", 0, 0.496, 0.413]]}}, "values": {"formation_energy_eV_per_atom": -1.706, "energy_above_hull_meV_per_atom": 100, "cohesive_energy_eV_per_atom": 4.57, "band_gap_eV": 0.0, "states_at_fermi_level_per_eV_per_atom": 0.12, "unenhanced_sommerfeld_coefficient_mJ_per_K2_per_mol_of_atoms": 0.28, "density_g_per_cm3": 6.02, "volume_Å3_per_atom": 13.04, "magnetic_order": "antiferromagnetic", "kind_of_order_is_decided_in_this_method": true, "net_moment_μB_per_formula_unit": 0.0, "dimensions_of_bonding": 3, "is_polar": true, "nearest_neighbours_Å": {"Cu–O": 1.81, "Pd–O": 2.01, "Sr–O": 2.5}, "neighbours": {"Sr1": "9 O (7 at 2.50 to 2.73 and 2 at 3.22 to 3.25 Å) and 1 Pd at 3.26 Å", "Sr2": "8 O at 2.50 to 2.73 Å", "Cu": "5 O (3 at 1.81 to 1.88 and 2 at 2.66 to 2.79 Å) [1 more O at 2.98 Å]", "Pd": "6 O (1 at 2.01, 4 at 2.09 and 1 at 2.10 Å) [PdO₆ octahedron, angles 74 to 106°]", "O1": "2 Cu at 1.81 Å (135° apart), 1 Pd at 2.10 Å and 3 Sr (1 at 2.73, 1 at 3.22 and 1 at 3.25 Å)", "O2": "2 Pd at 2.09 Å (106° apart) and 3 Sr (1 at 2.53 and 2 at 2.66 Å)", "O3": "2 Pd at 2.09 Å (106° apart), 3 Sr (1 at 2.56 and 2 at 2.73 Å) and 1 Cu at 2.66 Å", "O4": "1 Pd at 2.01 Å, 4 Sr (2 at 2.55 and 2 at 2.58 Å) and 1 Cu at 2.79 Å", "O5": "1 Cu at 1.88 Å and 4 Sr at 2.50 Å"}, "shortest_distances_of_other_pairs_Å": {"Cu–Pd": 3.07, "Sr–Pd": 3.14, "Sr–Cu": 3.32, "Sr–Sr": 3.34, "Cu–Cu": 3.34, "Pd–Pd": 3.34}, "lowest_mixture_of_other_formulas": [{"formula": "Sr3Pd2O6", "space_group": "C2/c", "share_of_atoms": 0.611, "formation_energy_eV_per_atom": -2.022, "structure_is_by_analogy": true}, {"formula": "SrCu2O4", "space_group": "I4_1/a", "share_of_atoms": 0.389, "formation_energy_eV_per_atom": -1.467, "structure_is_by_analogy": true}], "energy_above_that_mixture_meV_per_atom": 100}, "notes_on_the_results": {"notes": ["The states at the Fermi level are averaged over about 0.1 eV. Its bands overlap so little that this average may be what gives it most of them, so they and the Sommerfeld coefficient are only rough.", "Through its 9 O, Sr1 shares faces with 3 Sr, 2 Cu and 1 Pd, edges with 3 Sr, 2 Cu and 2 Pd, and corners with 7 Sr and 3 Pd. Through its 8 O, Sr2 shares faces with 3 Sr and 1 Pd, edges with 3 Sr, 2 Cu and 2 Pd, and corners with 5 Sr, 3 Cu and 2 Pd. Through its 5 O, Cu shares faces with 2 Sr, edges with 4 Sr and 2 Pd, and corners with 3 Sr, 2 Cu (Cu–O–Cu 135°) and 1 Pd. Through its 6 O, Pd shares faces with 2 Sr, edges with 4 Sr, 2 Cu and 2 Pd, and corners with 5 Sr and 1 Cu.", "The formation energy is relative to fcc Sr (ferromagnetic in r²SCAN, unlike the real metal; the moments lower that metal by about 8 meV per Sr atom), fcc Cu, fcc Pd (ferromagnetic in r²SCAN, unlike the real metal; the moments lower that metal by about 10 meV per Pd atom) and O₂ molecules.", "Any gap is under 0.05 eV, as the valence and conduction bands touch or nearly do."]}, "run_times": {"relaxation_and_ground_state": ["The learned potential PET-MAD, first guess at the structure, which DFT may not use (18 atoms): 10 s on 4 vCPUs (AMD EPYC).", "r²SCAN single point, 2 runs (18 atoms): 26 s (40 k-points, spin-polarised) and 26 s (120 k-points, light settings) on 4 vCPUs (AMD EPYC).", "r²SCAN single point, 17 runs (spin-polarised): from 13 s (18 atoms, 120 k-points, light settings) to 2.4 min (72 atoms, 48 k-points, light settings) on 16 vCPUs (AMD EPYC), summing to 14 min.", "r²SCAN relaxation, 2 runs (spin-polarised): 43 s (18 atoms, 180 k-points, 7 steps) and 84 s (36 atoms, 90 k-points, 6 steps) on 16 vCPUs (AMD EPYC).", "r²SCAN single point with band energies, 3 runs (36 atoms, 240 k-points, spin-polarised): from 3.2 min (bands at 20 k-points) to 5.5 min (bands at 175 k-points) on 16 vCPUs (AMD EPYC), summing to 12 min.", "Together these used 7.6 vCPU-hours."]}}